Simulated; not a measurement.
{"formula": "TmScO2Se", "space_group": "P2_1/m", "property": "effective masses", "method": {"name": "r²SCAN without spin–orbit coupling or phonons, as the bare bands' conductivity masses, averaged over each edge's carriers at 300 K", "program": "Our DFT code and BoltzTraP2 26.3.1", "known_error": "We have no test with 4f electrons in the core, and in our tests against HSE06 with spin–orbit coupling, r²SCAN's mean masses were 8% off for the electrons of 12 semiconductors and 13% off for the holes of nine, which were mostly too light."}, "notes": ["A carrier's mass is the harmonic mean over directions.", "The distance to the next band is the least at one k-point, among the states within 0.1 eV of the edge.", "Real 4f levels, which are left out, can lie within the gap, and then take the place of a band edge.", "Coordinates of k are in the reciprocal axes of the conventional cell.", "The remaining notes are on the crystal's structure and ground state.", "Tm is calculated as trivalent, with its 4f electrons held in the core, so their moment and levels are left out. Its PAW file is pslibrary's, regenerated with an added f projector that was set by agreement with VASP.", "Tm's empty 4f level may really lie below the conduction band, and narrow the gap.", "The gap in r²SCAN is usually too narrow, unless a real 4f level lies inside it."], "structure": {"cell": {"a": 6.27, "b": 3.886, "c": 7.23, "beta": 109.51}, "sites": [["Tm", "2e", 0.1843, 0.25, 0.4306], ["Sc", "2e", 0.1609, 0.25, 0.9231], ["O", "2e", 0.9744, 0.25, 0.1089], ["O", "2e", 0.983, 0.25, 0.6294], ["Se", "2e", 0.5364, 0.25, 0.2563]], "relaxed_in": "r²SCAN", "starting_structure": "a calculated one from the Alexandria database"}, "values": {"electron_mass_mₑ": 0.85, "electron_masses_by_direction_mₑ": {"at 8° from c": 0.6, "at 8° from the normal to the bc plane": 1.0, "along b": 1.1}, "electron_density_of_states_mass_mₑ": 1.4, "effective_density_of_conduction_states_at_300_K_per_cm3": 4.1e+19, "conduction_bottom_at": "near k = (0.5, 0.45, −0.5)", "distance_to_the_next_conduction_band_eV": 0.0, "hole_mass_mₑ": 0.74, "hole_masses_by_direction_mₑ": {"along b": 0.29, "at 12° from the normal to the ab plane": 2.0, "at 12° from a": 10}, "hole_density_of_states_mass_mₑ": 1.9, "effective_density_of_valence_states_at_300_K_per_cm3": 6.7e+19, "valence_top_at": "Γ", "distance_to_the_next_valence_band_eV": 0.29}, "ground_state": {"method": "r²SCAN", "program": "our DFT code", "energy_above_hull_meV_per_atom": 0, "magnetic_order_without_4f_moments": "none"}, "run_times": {"this_property": ["Our DFT code, r²SCAN single point with band energies, 2 runs (10 atoms, 54 k-points): 10 s (bands at 1 k-point) and 18 s (bands at 98 k-points) on 4 vCPUs (Intel Xeon).", "Our DFT code, r²SCAN single point with band energies, 4 runs (10 atoms, 54 k-points): from 9 s (bands at 295 k-points) to 10 s (bands at 320 k-points) on 16 vCPUs (Intel Xeon), summing to 39 s.", "BoltzTraP2, band interpolation and Boltzmann transport (10 atoms, 4 bands, 607 irreducible k-points): 6 s on 4 vCPUs (AMD EPYC).", "Together these used 13 vCPU-minutes."]}}